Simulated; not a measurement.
{"material": "amorphous SiO₂/largely crystalline HfO₂ with an oxide layer of 50% La and 50% Th", "family": "dipole layers between amorphous silica and largely crystalline hafnia", "design": {"dopant": "Th", "codopant": "La", "share": 50}, "added_cations_1e14_per_cm2": {"La": 3.63, "Th": 3.63}, "method": "Learned potentials made this structure. NEP89 quenched the two films, and PET-MAD relaxed them, and then, with every mass set to 25 u, melted the middle of the stack at 5000 K, held it at 3200 K for 4.5 ps, cooled it to 1400 K in 9 ps and then to 100 K, and relaxed it. r²SCAN at 500 eV (PAW, Γ point, dipole correction) then relaxed it for up to 12 steps, towards 0.12 eV/Å. Atoms tagged 0 stayed where the potentials put them, and those tagged 2 moved as one body. The undoped stacks' and crystalline oxides' values were calculated beforehand in the DFT code, with the same PAW files. A threshold shift is the vacuum step of a blank, which is the same stack with a layer of HfO₂, less this stack's.", "check_against_measurements": "This method missed its check: for six elements, differences between mean shifts were 0.32 V off, where 0.25 was allowed and predicting no change gives 0.44. That supports a large change's direction, and not its size. The other quantities are unchecked. No measured shift was compared for Th.", "limits": "There is no silicon channel, gate metal or fixed charge, and the layer was put at the interface by hand. The potentials have no explicit long-range electrostatics. PET-MAD's energies favour large dipoles more than r²SCAN's do, so it probably exaggerates differences between layers. The slab's free faces can set its gap. The melt's height is fixed by an assumed volume for each oxide, which the added thickness mostly repeats.", "note": "This is one small glass. Its step scatters from glass to glass by 0.6 to 1.2 V, depending on the layer, so only the mean of many is a prediction. A state's shares are as the DFT code divides it among the atoms, and another division would give other shares.", "zero_of_the_shifts": "The blank only adds HfO₂ to HfO₂, which should shift nothing, yet its vacuum step lies 0.26 ± 0.05 V from that of the stack with no layer, for an unknown cause. So the zero of these shifts is unsure by about that much, and those from the blank were mostly more negative than the measured ones.", "threshold_shift_of_all_cells_V": {"mean": -0.472, "standard_error": 0.069, "cells": 128, "mean_from_the_stack_with_no_layer": -0.207}, "r2SCAN": {"vacuum_step_hafnia_less_silica_eV": -0.492, "slab_gap_eV": 3.882, "highest_filled_state_shares": {"O": 0.93, "Si": 0.01, "Hf": 0.01, "La": 0.01, "Th": 0.05}, "lowest_empty_state_shares": {"O": 0.39, "Si": 0.0, "Hf": 0.59, "La": 0.0, "Th": 0.02}, "threshold_shift_V": 0.038, "largest_force_left_eV_per_angstrom": 0.116, "dopants": {"La": {"effective_coordination_number": 5.15, "oxygen_bond_angstrom": 2.421, "share_of_its_oxygens_on_Si": 0.56, "share_of_its_oxygens_on_Hf": 0.22}, "Th": {"effective_coordination_number": 6.34, "oxygen_bond_angstrom": 2.392, "share_of_its_oxygens_on_Si": 0.32, "share_of_its_oxygens_on_Hf": 0.56}}, "Si_O_Si_bridges": 43, "oxygens_on_one_Si": 11, "O_O_bonds": 0}, "structure_from_the_learned_potentials": {"cell_angstrom": [10.5, 10.5, 30.0], "elements": "O O Si Si Si O O O Si O O Si O O Si O Si O Si Si O O O O O Si O Si O O O O Si O Si Si O O Si O O O O Si O O O O O O Si O O Si O O O O O O Si O Si O Si Si O O O Si Si O O O O O O O Hf O O Hf O Hf O Hf Hf O Hf O Hf Hf O O Hf O O O Hf O O O O O O Hf O O Hf O O Hf O O Hf O Hf O Hf O Hf Hf Hf O Hf O Hf O O O Hf O O O O O O O O O Hf O O Hf O La O O O La O Th O O O O Th O O La O O O La Th Th", "tags": "1110001110011001101110100001111000000010001001111010111100111110101110002211112111212211122112112221222112211121111121111221221112121211221111121111111111111111111111", "positions_angstrom": [[4.54, 9.284, 10.923], [9.396, 10.039, 11.13], [10.466, 5.819, 10.961], [5.177, 0.056, 7.036], [10.236, 8.836, 7.421], [8.065, 0.122, 8.735], [4.586, 2.379, 12.752], [3.885, 1.063, 10.415], [8.354, 0.488, 10.275], [1.141, 4.42, 7.815], [4.697, 5.555, 5.855], [3.635, 6.082, 16.969], [9.101, 1.932, 10.378], [2.021, 5.082, 5.45], [1.091, 3.98, 6.249], [1.662, 9.236, 11.0], [7.318, 7.891, 13.497], [6.965, 6.523, 6.998], [0.052, 8.95, 10.567], [4.519, 4.163, 9.34], [1.017, 6.203, 9.644], [5.476, 10.496, 8.598], [7.964, 6.953, 9.346], [4.266, 1.364, 6.636], [8.49, 2.088, 7.006], [3.159, 6.142, 5.981], [2.283, 10.496, 5.665], [5.197, 0.083, 10.184], [0.488, 5.529, 12.505], [1.482, 2.074, 10.53], [5.978, 6.406, 11.044], [9.384, 10.019, 6.625], [2.674, 8.983, 6.179], [4.204, 9.258, 6.756], [2.622, 1.268, 6.649], [8.585, 3.684, 6.662], [8.774, 4.814, 7.842], [2.877, 6.382, 7.568], [2.736, 1.781, 9.502], [6.706, 0.15, 6.429], [2.934, 7.616, 5.297], [1.292, 8.655, 7.01], [4.981, 1.063, 15.146], [8.154, 0.487, 7.157], [1.854, 2.555, 6.07], [10.179, 7.509, 11.124], [3.298, 5.158, 9.688], [8.192, 6.752, 14.27], [5.358, 3.718, 10.626], [9.471, 7.399, 7.229], [5.332, 3.717, 12.257], [7.084, 4.106, 6.071], [7.677, 8.016, 11.905], [10.441, 2.712, 10.967], [6.716, 0.466, 10.878], [5.706, 7.476, 13.466], [10.009, 3.853, 5.816], [5.543, 4.683, 8.218], [3.456, 7.377, 12.116], [8.653, 5.587, 11.414], [7.604, 6.728, 10.907], [3.902, 6.662, 18.454], [3.126, 8.989, 11.794], [2.164, 1.002, 8.208], [4.936, 6.641, 12.29], [2.068, 5.464, 8.631], [10.413, 4.196, 10.408], [3.603, 2.938, 8.78], [6.832, 3.623, 12.853], [8.352, 6.4, 7.861], [6.032, 5.204, 6.745], [10.206, 9.215, 9.002], [9.371, 3.314, 23.059], [1.865, 10.175, 22.44], [7.783, 4.133, 21.218], [8.53, 3.501, 18.531], [6.783, 7.792, 16.984], [9.704, 5.649, 20.719], [3.308, 8.575, 22.888], [0.152, 9.832, 16.149], [4.805, 3.184, 20.224], [9.627, 10.02, 20.331], [9.95, 8.658, 24.703], [5.931, 3.689, 21.872], [1.896, 1.58, 24.365], [3.077, 1.538, 22.702], [5.206, 1.558, 19.008], [4.949, 5.654, 21.837], [7.986, 7.118, 20.02], [4.125, 3.357, 22.854], [8.682, 1.396, 22.854], [2.305, 10.085, 20.003], [6.456, 5.884, 19.349], [6.806, 4.731, 23.599], [5.972, 10.228, 21.698], [5.025, 5.218, 16.603], [9.762, 7.008, 22.817], [7.208, 7.722, 24.63], [5.933, 6.595, 23.678], [5.09, 10.413, 17.71], [9.876, 10.15, 22.563], [1.501, 3.53, 22.565], [1.977, 8.626, 24.518], [6.59, 1.827, 22.187], [6.108, 2.547, 17.482], [0.622, 6.901, 24.278], [1.719, 6.79, 22.58], [2.283, 1.664, 20.821], [4.737, 6.919, 20.204], [3.301, 2.366, 18.252], [1.888, 5.006, 24.588], [0.956, 0.739, 17.179], [0.738, 3.681, 19.333], [9.238, 1.545, 20.908], [8.14, 2.291, 16.806], [3.165, 8.196, 20.808], [8.716, 5.218, 22.819], [2.645, 5.279, 20.728], [9.405, 3.455, 20.196], [6.787, 0.462, 19.772], [1.029, 6.672, 20.491], [3.019, 5.151, 22.879], [0.508, 3.363, 24.259], [4.294, 0.233, 20.472], [8.378, 8.518, 23.225], [9.892, 1.398, 24.547], [6.803, 9.55, 18.186], [0.634, 8.695, 20.449], [10.197, 2.272, 16.936], [7.375, 10.312, 23.222], [6.906, 5.765, 17.339], [9.912, 5.189, 24.6], [3.345, 7.216, 15.858], [5.392, 8.366, 22.441], [7.43, 6.744, 22.103], [2.499, 9.937, 18.05], [3.938, 6.742, 23.94], [4.304, 10.499, 23.126], [2.368, 1.149, 15.758], [6.112, 8.328, 19.811], [2.608, 3.366, 19.892], [8.714, 6.395, 18.131], [7.924, 0.257, 17.028], [0.684, 10.248, 24.152], [2.818, 3.574, 14.389], [3.731, 9.616, 15.939], [4.554, 5.116, 12.755], [0.127, 6.848, 15.892], [8.731, 8.846, 18.849], [2.28, 1.709, 13.233], [0.513, 0.478, 19.203], [9.113, 8.315, 16.146], [8.116, 2.278, 14.817], [7.575, 9.278, 14.279], [10.463, 2.591, 12.579], [3.082, 9.87, 13.146], [10.487, 4.954, 17.25], [0.14, 4.388, 15.01], [2.506, 4.898, 16.82], [1.915, 5.738, 14.252], [0.994, 6.443, 18.622], [8.117, 8.91, 21.202], [8.055, 4.564, 16.189], [6.62, 1.058, 13.641], [8.91, 4.38, 13.73], [4.043, 2.924, 16.091]]}, "structure_after_r2SCAN": {"cell_angstrom": [10.5, 10.5, 30.0], "elements": "O O Si Si Si O O O Si O O Si O O Si O Si O Si Si O O O O O Si O Si O O O O Si O Si Si O O Si O O O O Si O O O O O O Si O O Si O O O O O O Si O Si O Si Si O O O Si Si O O O O O O O Hf O O Hf O Hf O Hf Hf O Hf O Hf Hf O O Hf O O O Hf O O O O O O Hf O O Hf O O Hf O O Hf O Hf O Hf O Hf Hf Hf O Hf O Hf O O O Hf O O O O O O O O O Hf O O Hf O La O O O La O Th O O O O Th O O La O O O La Th Th", "tags": "1110001110011001101110100001111000000010001001111010111100111110101110002211112111212211122112112221222112211121111121111221221112121211221111121111111111111111111111", "positions_angstrom": [[4.549, 9.289, 10.899], [9.419, 10.061, 11.124], [10.455, 5.83, 10.906], [5.177, 0.056, 7.036], [10.236, 8.836, 7.421], [8.065, 0.122, 8.735], [4.666, 2.378, 12.77], [3.894, 1.08, 10.411], [8.373, 0.493, 10.259], [1.141, 4.42, 7.815], [4.697, 5.555, 5.855], [3.819, 6.05, 16.741], [9.11, 1.941, 10.318], [2.021, 5.082, 5.45], [1.091, 3.98, 6.249], [1.684, 9.242, 10.971], [7.361, 7.887, 13.432], [6.965, 6.523, 6.998], [0.067, 8.958, 10.561], [4.518, 4.164, 9.337], [1.002, 6.231, 9.599], [5.476, 10.496, 8.598], [7.962, 7.006, 9.307], [4.266, 1.364, 6.636], [8.49, 2.088, 7.006], [3.159, 6.142, 5.981], [2.283, 10.496, 5.665], [5.202, 0.094, 10.178], [0.503, 5.516, 12.422], [1.492, 2.089, 10.48], [5.982, 6.416, 10.987], [9.384, 10.019, 6.625], [2.674, 8.983, 6.179], [4.204, 9.258, 6.756], [2.622, 1.268, 6.649], [8.585, 3.684, 6.662], [8.774, 4.814, 7.842], [2.877, 6.382, 7.568], [2.754, 1.792, 9.482], [6.706, 0.15, 6.429], [2.934, 7.616, 5.297], [1.292, 8.655, 7.01], [5.174, 0.955, 15.014], [8.154, 0.487, 7.157], [1.854, 2.555, 6.07], [10.198, 7.524, 11.117], [3.283, 5.142, 9.697], [8.236, 6.745, 14.182], [5.358, 3.708, 10.612], [9.471, 7.399, 7.229], [5.383, 3.716, 12.244], [7.084, 4.106, 6.071], [7.691, 8.031, 11.836], [10.453, 2.722, 10.896], [6.729, 0.473, 10.856], [5.741, 7.499, 13.411], [10.009, 3.853, 5.816], [5.543, 4.683, 8.218], [3.479, 7.364, 12.071], [8.666, 5.6, 11.316], [7.604, 6.74, 10.854], [4.109, 6.67, 18.201], [3.14, 8.976, 11.761], [2.164, 1.002, 8.208], [4.968, 6.648, 12.251], [2.068, 5.464, 8.631], [10.419, 4.201, 10.342], [3.618, 2.94, 8.75], [6.894, 3.662, 12.801], [8.352, 6.4, 7.861], [6.032, 5.204, 6.745], [10.206, 9.215, 9.002], [9.55, 3.28, 22.818], [2.044, 10.141, 22.199], [7.965, 4.11, 20.98], [8.721, 3.456, 18.339], [6.936, 7.773, 16.784], [9.894, 5.631, 20.468], [3.486, 8.541, 22.647], [0.356, 9.832, 15.953], [4.986, 3.164, 19.984], [9.799, 9.984, 20.088], [10.128, 8.625, 24.462], [6.112, 3.655, 21.633], [2.074, 1.546, 24.124], [3.255, 1.504, 22.461], [5.372, 1.52, 18.77], [5.133, 5.622, 21.61], [8.166, 7.08, 19.786], [4.303, 3.323, 22.613], [8.861, 1.362, 22.613], [2.479, 10.058, 19.782], [6.632, 5.854, 19.116], [6.985, 4.697, 23.358], [6.148, 10.2, 21.462], [5.202, 5.198, 16.35], [9.94, 6.975, 22.576], [7.387, 7.688, 24.389], [6.112, 6.561, 23.437], [5.246, 10.37, 17.518], [10.055, 10.116, 22.322], [1.679, 3.497, 22.324], [2.155, 8.592, 24.277], [6.756, 1.798, 21.948], [6.268, 2.522, 17.259], [0.801, 6.867, 24.037], [1.898, 6.756, 22.339], [2.475, 1.661, 20.574], [4.911, 6.871, 19.971], [3.48, 2.336, 18.001], [2.067, 4.972, 24.347], [1.139, 0.742, 16.987], [0.921, 3.659, 19.105], [9.39, 1.506, 20.672], [8.309, 2.236, 16.629], [3.329, 8.143, 20.571], [8.894, 5.184, 22.578], [2.86, 5.263, 20.47], [9.596, 3.416, 19.996], [6.946, 0.438, 19.548], [1.236, 6.662, 20.253], [3.198, 5.117, 22.638], [0.686, 3.329, 24.018], [4.453, 0.196, 20.253], [8.557, 8.484, 22.984], [10.07, 1.364, 24.305], [6.945, 9.506, 17.977], [0.808, 8.669, 20.216], [10.356, 2.231, 16.738], [7.554, 10.278, 22.981], [7.069, 5.742, 17.108], [10.091, 5.155, 24.358], [3.495, 7.167, 15.621], [5.571, 8.332, 22.2], [7.608, 6.713, 21.858], [2.673, 9.922, 17.838], [4.116, 6.708, 23.699], [4.482, 10.465, 22.885], [2.541, 1.164, 15.559], [6.29, 8.289, 19.602], [2.806, 3.349, 19.631], [8.887, 6.372, 17.877], [8.093, 0.216, 16.834], [0.862, 10.214, 23.911], [2.864, 3.553, 14.228], [3.863, 9.567, 15.735], [4.609, 5.125, 12.734], [0.289, 6.812, 15.654], [8.909, 8.817, 18.603], [2.23, 1.703, 13.158], [0.689, 0.464, 18.998], [9.302, 8.308, 15.97], [8.288, 2.243, 14.646], [7.663, 9.278, 14.184], [10.476, 2.572, 12.498], [3.092, 9.839, 13.118], [10.663, 4.93, 17.082], [0.282, 4.325, 14.896], [2.696, 4.857, 16.649], [2.014, 5.736, 14.099], [1.207, 6.458, 18.39], [8.296, 8.872, 20.958], [8.211, 4.506, 15.997], [6.782, 1.018, 13.519], [8.997, 4.379, 13.671], [4.226, 2.892, 15.831]]}, "run_times": ["melt and quench of 2 cells with the learned potential PET-MAD, 64 runs (166 atoms): 2,621 to 6,286 s each on 4 vCPUs (AMD EPYC, Intel Xeon).", "r²SCAN relaxation, 128 runs (166 atoms): 142 to 2,035 s each on 16 vCPUs (AMD EPYC, Intel Xeon).", "HSE06 single point, 4 runs (166 atoms): 445 to 639 s each on 16 vCPUs (AMD EPYC)."]}